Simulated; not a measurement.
{"series": "Exchange of X in CoX2 with H2, in the gas", "what_changes": "the ligand X", "about": "These values are gathered from the members' own records, and the series may have further members that aren't given here. A pair of members is compared in the methods that have both. The methods disagree on it if two put it in opposite orders, each by more than any stated margin, and it's otherwise too close to tell if one is within that margin. Signs are counted likewise. A percentage is null where the mean size is within the margin. Agreement between methods doesn't show that they're right.", "quantities": [{"quantity": "the reaction's enthalpy at 298 K, in kJ/mol", "methods_and_checks": ["Single points, in Gaussian bases, on PBE0-D3(BJ) structures, with shared vibrational and spin–orbit terms. CCSD(T) is in a triple-zeta basis, with MP2's correction to quadruple zeta. A member may never have been made. The check that follows covers only the members that are marked as within it. On 30 measured exchange enthalpies (nearly all the mean, per ligand, of replacing all of a centre's halides, methyls or hydrides with HF or water), ωB97M-V is off by a mean of 5 kJ/mol (11%), and passes the marks that were set beforehand."], "members": [{"member": "CoCp2 (X = Cp)", "note": "ωB97M-V's reaction energy is 68 kJ/mol below CCSD(T)'s 206 (both electronic), so the main value is unsure. In ωB97M-V the quartet of CoCp2 is only 11 kJ/mol higher, which is too little to be sure of its spin. CCSD(T) is unsure for CoCp2, whose T1 diagnostic is 0.043. Its own record has more doubts.", "ωB97M-V": 147.2, "PBE0-D3(BJ)": 144.7, "r²SCAN-D4": 198.5, "ωB97M(2)": 287.4, "CCSD(T)": 214.9}, {"member": "Co(MeCp)2 (X = MeCp, methylcyclopentadienyl)", "note": "ωB97M-V's reaction energy is 73 kJ/mol below CCSD(T)'s 214 (both electronic), so the main value is unsure. In ωB97M-V the quartet of Co(MeCp)2 is only 19 kJ/mol higher, which is too little to be sure of its spin. CCSD(T) is unsure for Co(MeCp)2, whose T1 diagnostic is 0.041. Its own record has more doubts.", "ωB97M-V": 148.7, "PBE0-D3(BJ)": 145.2, "r²SCAN-D4": 200.2, "ωB97M(2)": 295.1, "CCSD(T)": 221.8}, {"member": "Co(EtCp)2 (X = EtCp, ethylcyclopentadienyl)", "note": "Without the double hybrid the functionals' values of the reaction energy still span 54 kJ/mol, and no CCSD(T) decides between them. In ωB97M-V the quartet of Co(EtCp)2 is only 18 kJ/mol higher, which is too little to be sure of its spin. Its own record has more doubts.", "ωB97M-V": 151.9, "PBE0-D3(BJ)": 146.8, "r²SCAN-D4": 200.5, "ωB97M(2)": 296.1}, {"member": "CoF2 (X = F)", "note": "The DFT code warned of CoF2 in r²SCAN-D4 (unstable start), so that method's value is less sure. The DFT code warned of CoF2 in CCSD(T) (reference not lowest), so that method's value is less sure.", "ωB97M-V": 98.0, "PBE0-D3(BJ)": 94.7, "r²SCAN-D4": 114.3, "ωB97M(2)": 102.5, "CCSD(T)": 95.8}, {"member": "CoCl2 (X = Cl)", "note": "The DFT code warned of the saddle in CCSD(T) (other roots, reference not lowest), so that method's value is less sure.", "ωB97M-V": 146.1, "PBE0-D3(BJ)": 142.1, "r²SCAN-D4": 162.2, "ωB97M(2)": 151.6, "CCSD(T)": 143.7}, {"member": "CoBr2 (X = Br)", "note": "The DFT code warned of the saddle in CCSD(T) (other roots, reference not lowest), so that method's value is less sure.", "ωB97M-V": 156.4, "PBE0-D3(BJ)": 155.1, "r²SCAN-D4": 173.7, "ωB97M(2)": 167.2, "CCSD(T)": 156.3}, {"member": "CoI2 (X = I)", "note": "CoI2 has a degenerate ground state, whose spin–orbit lowering (about 6 kJ/mol to first order) is treated only roughly, and may be missed in part or wholly. Every method shares that error. CoHI has a degenerate ground state, whose spin–orbit lowering (about 11 kJ/mol to first order) is treated only roughly, and may be missed in part or wholly. Every method shares that error. Its own record has more doubts.", "ωB97M-V": 162.4, "PBE0-D3(BJ)": 165.1, "r²SCAN-D4": 183.9, "ωB97M(2)": 177.5, "CCSD(T)": 165.5}, {"member": "Co(acac)2 (X = acac, acetylacetonato)", "ωB97M-V": 178.1, "PBE0-D3(BJ)": 171.3, "r²SCAN-D4": 182.5, "ωB97M(2)": 185.5}, {"member": "Co(iPr-amd)2 (X = iPr-amd, N,N'-diisopropylacetamidinato)", "ωB97M-V": 136.4, "PBE0-D3(BJ)": 133.0, "r²SCAN-D4": 144.0, "ωB97M(2)": 146.8}], "agreement": {"margin": 4.0, "all methods": {"on_each_member's_sign": {"agree": 9, "disagree": 0}, "on_each_pair's_order": {"agree": 21, "disagree": 9, "too_close_to_tell": 6}}, "PBE0-D3(BJ) against ωB97M-V": {"on_each_member's_sign": {"agree": 9, "disagree": 0}, "on_each_pair's_order": {"agree": 31, "disagree": 0, "too_close_to_tell": 5}, "mean_difference": -3.02, "mean_absolute_difference_as_percent_of_the_mean_size": 2.5, "mean_absolute_difference_in_changes_between_members_as_percent_of_their_mean_size": 12.4}, "r²SCAN-D4 against ωB97M-V": {"on_each_member's_sign": {"agree": 9, "disagree": 0}, "on_each_pair's_order": {"agree": 21, "disagree": 9, "too_close_to_tell": 6}, "mean_difference": 26.1, "mean_absolute_difference_as_percent_of_the_mean_size": 17.7, "mean_absolute_difference_in_changes_between_members_as_percent_of_their_mean_size": 92.0}, "ωB97M(2) against ωB97M-V": {"on_each_member's_sign": {"agree": 9, "disagree": 0}, "on_each_pair's_order": {"agree": 23, "disagree": 9, "too_close_to_tell": 4}, "mean_difference": 53.8, "mean_absolute_difference_as_percent_of_the_mean_size": 36.6, "mean_absolute_difference_in_changes_between_members_as_percent_of_their_mean_size": 296.0}, "CCSD(T) against ωB97M-V": {"on_each_member's_sign": {"agree": 6, "disagree": 0}, "on_each_pair's_order": {"agree": 8, "disagree": 4, "too_close_to_tell": 3}, "mean_difference": 23.2, "mean_absolute_difference_as_percent_of_the_mean_size": 17.3, "mean_absolute_difference_in_changes_between_members_as_percent_of_their_mean_size": 166.6}}}, {"quantity": "the saddle point's enthalpy over the separate reactants at 298 K, in kJ/mol", "methods_and_checks": ["Single points, in Gaussian bases, on PBE0-D3(BJ) structures, with shared vibrational and spin–orbit terms. CCSD(T) is in a triple-zeta basis, with MP2's correction to quadruple zeta. A member may never have been made. The check that follows covers only the members that are marked as within it. A check on 9 measured activation energies (of β-hydride elimination from alkyls of B, Al and Ga, and of the decay of SiH4, Si2H6 and GeH4) missed its marks, as only 5 gave a saddle in PBE0. With ωB97M-V added for such saddles, 9 of the same cases give one, and ωB97M-V is off by a mean of 10 kJ/mol (6.3%), and most on Si2H6, whose saddle lies under its products. Its changes between like molecules are 83% off, and too few are clear for a verdict. Any complex of the two reactants isn't calculated here. Where a Lewis acid meets a base such as NH3 or H2O, the barrier from their complex can be higher by 100 kJ/mol or more."], "members": [{"member": "CoCp2 (X = Cp)", "note": "The saddle is a doublet, and leads to products of that spin or to their complex. Reaching the quartet product needs a change of spin, and a saddle in that spin may lie lower. Oxidative addition followed by reductive elimination, a common path on a centre with d electrons to spare, wasn't searched. ωB97M-V's reaction energy is 68 kJ/mol below CCSD(T)'s 206 (both electronic), so the main value is unsure. In ωB97M-V the quartet of CoCp2 is only 11 kJ/mol higher, which is too little to be sure of its spin. CCSD(T) is unsure for CoCp2, whose T1 diagnostic is 0.043. CCSD(T) is unsure for the saddle, whose T1 diagnostic is 0.045. Its own record has more doubts.", "ωB97M-V": 153.5, "PBE0-D3(BJ)": 133.3, "r²SCAN-D4": 127.9, "ωB97M(2)": 165.8, "CCSD(T)": 159.4}, {"member": "Co(MeCp)2 (X = MeCp, methylcyclopentadienyl)", "note": "The saddle is a doublet, and leads to products of that spin or to their complex. Reaching the quartet product needs a change of spin, and a saddle in that spin may lie lower. Oxidative addition followed by reductive elimination, a common path on a centre with d electrons to spare, wasn't searched. ωB97M-V's reaction energy is 73 kJ/mol below CCSD(T)'s 214 (both electronic), so the main value is unsure. In ωB97M-V the quartet of Co(MeCp)2 is only 19 kJ/mol higher, which is too little to be sure of its spin. CCSD(T) is unsure for Co(MeCp)2, whose T1 diagnostic is 0.041. CCSD(T) is unsure for the saddle, whose T1 diagnostic is 0.042. Its own record has more doubts.", "ωB97M-V": 152.7, "PBE0-D3(BJ)": 132.3, "r²SCAN-D4": 129.4, "ωB97M(2)": 170.4, "CCSD(T)": 162.5}, {"member": "Co(EtCp)2 (X = EtCp, ethylcyclopentadienyl)", "note": "The saddle is a doublet, and leads to products of that spin or to their complex. Reaching the quartet product needs a change of spin, and a saddle in that spin may lie lower. Oxidative addition followed by reductive elimination, a common path on a centre with d electrons to spare, wasn't searched. Without the double hybrid the functionals' values of the reaction energy still span 54 kJ/mol, and no CCSD(T) decides between them. In ωB97M-V the quartet of Co(EtCp)2 is only 18 kJ/mol higher, which is too little to be sure of its spin. Its own record has more doubts.", "ωB97M-V": 157.1, "PBE0-D3(BJ)": 135.5, "r²SCAN-D4": 131.6, "ωB97M(2)": 173.0}, {"member": "CoF2 (X = F)", "note": "In enthalpy the saddle lies below the separate products, so parting those takes more than this barrier. Oxidative addition followed by reductive elimination, a common path on a centre with d electrons to spare, wasn't searched. The DFT code warned of CoF2 in r²SCAN-D4 (unstable start), so that method's value is less sure. The DFT code warned of CoF2 in CCSD(T) (reference not lowest), so that method's value is less sure.", "ωB97M-V": 92.5, "PBE0-D3(BJ)": 82.8, "r²SCAN-D4": 87.3, "ωB97M(2)": 97.6, "CCSD(T)": 94.9}, {"member": "CoCl2 (X = Cl)", "note": "In enthalpy the saddle lies below the separate products, so parting those takes more than this barrier. Oxidative addition followed by reductive elimination, a common path on a centre with d electrons to spare, wasn't searched. The DFT code warned of the saddle in CCSD(T) (other roots, reference not lowest), so that method's value is less sure.", "ωB97M-V": 131.1, "PBE0-D3(BJ)": 123.0, "r²SCAN-D4": 132.3, "ωB97M(2)": 135.5, "CCSD(T)": 130.8}, {"member": "CoBr2 (X = Br)", "note": "In enthalpy the saddle lies below the separate products, so parting those takes more than this barrier. Oxidative addition followed by reductive elimination, a common path on a centre with d electrons to spare, wasn't searched. The DFT code warned of the saddle in CCSD(T) (other roots, reference not lowest), so that method's value is less sure.", "ωB97M-V": 138.0, "PBE0-D3(BJ)": 133.2, "r²SCAN-D4": 140.0, "ωB97M(2)": 145.4, "CCSD(T)": 138.0}, {"member": "CoI2 (X = I)", "note": "In enthalpy the saddle lies below the separate products, so parting those takes more than this barrier. Oxidative addition followed by reductive elimination, a common path on a centre with d electrons to spare, wasn't searched. CoI2 has a degenerate ground state, whose spin–orbit lowering (about 6 kJ/mol to first order) is treated only roughly, and may be missed in part or wholly. Every method shares that error. The DFT code warned of the saddle in CCSD(T) (other roots), so that method's value is less sure. Its own record has more doubts.", "ωB97M-V": 136.1, "PBE0-D3(BJ)": 133.1, "r²SCAN-D4": 139.2, "ωB97M(2)": 145.7, "CCSD(T)": 137.6}, {"member": "Co(acac)2 (X = acac, acetylacetonato)", "note": "In enthalpy the saddle lies below the separate products, so parting those takes more than this barrier. Oxidative addition followed by reductive elimination, a common path on a centre with d electrons to spare, wasn't searched.", "ωB97M-V": 130.7, "PBE0-D3(BJ)": 114.5, "r²SCAN-D4": 114.5, "ωB97M(2)": 132.8}, {"member": "Co(iPr-amd)2 (X = iPr-amd, N,N'-diisopropylacetamidinato)", "note": "In enthalpy the saddle lies below the separate products, so parting those takes more than this barrier. Oxidative addition followed by reductive elimination, a common path on a centre with d electrons to spare, wasn't searched.", "ωB97M-V": 72.9, "PBE0-D3(BJ)": 54.8, "r²SCAN-D4": 54.4, "ωB97M(2)": 73.6}], "agreement": {"margin": 4.0, "all methods": {"on_each_member's_sign": {"agree": 9, "disagree": 0}, "on_each_pair's_order": {"agree": 22, "disagree": 7, "too_close_to_tell": 7}}, "PBE0-D3(BJ) against ωB97M-V": {"on_each_member's_sign": {"agree": 9, "disagree": 0}, "on_each_pair's_order": {"agree": 25, "disagree": 0, "too_close_to_tell": 11}, "mean_difference": -13.6, "mean_absolute_difference_as_percent_of_the_mean_size": 10.5, "mean_absolute_difference_in_changes_between_members_as_percent_of_their_mean_size": 26.9}, "r²SCAN-D4 against ωB97M-V": {"on_each_member's_sign": {"agree": 9, "disagree": 0}, "on_each_pair's_order": {"agree": 22, "disagree": 7, "too_close_to_tell": 7}, "mean_difference": -12.0, "mean_absolute_difference_as_percent_of_the_mean_size": 10.4, "mean_absolute_difference_in_changes_between_members_as_percent_of_their_mean_size": 45.5}, "ωB97M(2) against ωB97M-V": {"on_each_member's_sign": {"agree": 9, "disagree": 0}, "on_each_pair's_order": {"agree": 31, "disagree": 0, "too_close_to_tell": 5}, "mean_difference": 8.36, "mean_absolute_difference_as_percent_of_the_mean_size": 6.5, "mean_absolute_difference_in_changes_between_members_as_percent_of_their_mean_size": 22.7}, "CCSD(T) against ωB97M-V": {"on_each_member's_sign": {"agree": 6, "disagree": 0}, "on_each_pair's_order": {"agree": 13, "disagree": 0, "too_close_to_tell": 2}, "mean_difference": 3.22, "mean_absolute_difference_as_percent_of_the_mean_size": 2.5, "mean_absolute_difference_in_changes_between_members_as_percent_of_their_mean_size": 18.6}}}]}